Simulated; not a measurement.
{"guest": "Ga", "face": "NiSi(010)", "about": "Ga in place of Si, from the face inwards. That bears on whether it gathers at the face of a growing film of NiSi, or is buried in it. The face was cut from the crystal with a = 5.16, b = 3.36, c = 5.60 Å, with Ni and Si outermost.", "method": "Plane-wave PAW DFT in VASP 6.6.1, with its usual datasets at 450 eV. rev-vdW-DF2 made the structures, from the proposals of the learned potential PET-MAD. RPBE, BEEF-vdW and r²SCAN+rVV10 are single points on those, with all lengths scaled to each one's own lattice. The face is an ideal one, in a small cell with no other defect, and energies are electronic unless they say otherwise. The slab is Ni28Si28, 10.0 Å thick with its lowest 16 atoms held, in a cell of 0.58 nm² by 23.6 Å. Its k-mesh is 3×3 for structures and 5×5 for energies, which are extrapolated from a Gaussian smearing of 0.2 eV, and have a dipole correction. The slab's runs have no spin, and each state was tested for a magnet from one start in rev-vdW-DF2. Against rev-vdW-DF2's, lengths are +1.0% in RPBE, +0.5% in BEEF-vdW, -0.8% in r²SCAN+rVV10. The guest is counted from GaH3 less 3/2 H2, in the gas, and the atom that it replaces from solid Si, which needn't be in equilibrium with this compound.", "search": "One Si atom was replaced in each of 4 of its planes. At each site, PET-MAD relaxed 32 starts up to 1.5 Å off the site, and DFT the lowest one or two that stayed within 2.4 Å of it and left the other atoms on theirs. Any structure in which whole planes of the film had slid was set aside, even if lower, since these values are for the unfaulted film. The guest may be lower between the atoms, on top of the face, or where a neighbour has filled the site, none of which is sought here, and nor is any barrier.", "known_errors": ["Our check against measurements, mostly quoted ones, had only lone atoms in pure metals, with no halogen and only two on a lattice site. It added the interstitials' zero-point energies. For the deepest H's energy against the enthalpy of solution in the bulk, in 14 cases (H), rev-vdW-DF2 was off by a mean 0.11 eV (24% of their mean size), and by 21% in the changes between them, which met our mark. The first figure is 42% in RPBE, 52% in BEEF-vdW and 23% in r²SCAN+rVV10. For the face's state against the deepest, beside the enthalpy of segregation, in 15 cases (C, S, Si and H), rev-vdW-DF2 was off by a mean 0.29 eV (23% of their mean size), and by 56% in the changes between them, which missed our mark. The first figure is 25% in RPBE, 25% in BEEF-vdW and 30% in r²SCAN+rVV10. Those on a lattice site were off by 0.70 eV (50%) and 0.75 eV (79%), against measurements that we had marked beforehand as weak.", "In random samples, the differences between a case's states and tops moved by a mean 0.01 eV (1% of their mean size) and at most 0.10 eV, in 174 cases, with two more k-points each way in rev-vdW-DF2. Lone atoms' formation energies then moved by a mean 0.01 eV (1% of their mean size) and at most 0.14 eV, in 171 cases. The Bader charges' grid wasn't tested.", "Our DFT code, a second code with its own datasets, differed on the energies between states and tops by a mean 0.02 eV (1% of their mean size) and at most 0.14 eV, in 122 cases, and in r²SCAN+rVV10 by a mean 0.02 eV (1% of their mean size) and at most 0.15 eV, in 122 cases. It didn't repeat the formation energies.", "On lattice sites, a larger slab moved those differences in rev-vdW-DF2 by a mean 0.11 eV (13% of their mean size) and at most 0.53 eV, in 18 cases, and the formation energies by a mean 0.09 eV (5% of their mean size) and at most 0.59 eV, in 20 cases.", "Between the atoms, a larger slab moved those differences in rev-vdW-DF2 by a mean 0.08 eV (4% of their mean size) and at most 0.37 eV, in 9 cases, and the formation energies by a mean 0.05 eV (4% of their mean size) and at most 0.20 eV, in 9 cases.", "With three times the starts, on the same potential, 1 of 119 states and 1 of 15 tops were new or over 0.05 eV lower."], "sites": [{"site_under_the_outermost_atoms_Å": 0.0, "the_guest_lies": "in the site", "formation_energy_eV": {"rev-vdW-DF2": -1.69, "RPBE": -1.37, "BEEF-vdW": -1.65, "r²SCAN+rVV10": -1.71, "range": "0.34 eV, 21% of their mean size", "signs": "agree"}, "energy_over_that_at_5.0_Å_eV": {"rev-vdW-DF2": -0.48, "RPBE": -0.53, "BEEF-vdW": -0.59, "r²SCAN+rVV10": -0.43, "range": "0.16 eV, 32% of their mean size", "signs": "agree"}, "in_rev-vdW-DF2": {"move_off_the_site_Å": 0.21, "height_over_the_clean_face's_outermost_atoms_Å": 0.18, "nearest_neighbours_Å": {"Ni": [2.41, 2.45, 2.45, 2.56], "Si": [2.75]}, "bader_charge_e": 0.29, "largest_move_of_a_film_atom_Å": 0.07, "it_and_its_neighbours_Å": "Ga 0.00 0.00 0.18; Ni -2.38 -0.22 -0.07; Ni -1.10 2.17 -0.10; Ni 1.57 -0.13 -1.70; Ni -0.71 -1.59 -1.69; Si 0.53 2.00 -1.64"}}, {"site_under_the_outermost_atoms_Å": 1.6, "the_guest_lies": "in the site", "formation_energy_eV": {"rev-vdW-DF2": -1.06, "RPBE": -0.71, "BEEF-vdW": -0.95, "r²SCAN+rVV10": -1.11, "range": "0.40 eV, 42% of their mean size", "signs": "agree"}, "energy_over_that_at_5.0_Å_eV": {"rev-vdW-DF2": 0.14, "RPBE": 0.13, "BEEF-vdW": 0.11, "r²SCAN+rVV10": 0.17, "range": "0.06 eV, 44% of their mean size", "signs": "agree"}, "in_rev-vdW-DF2": {"move_off_the_site_Å": 0.08, "height_over_the_clean_face's_outermost_atoms_Å": -1.62, "nearest_neighbours_Å": {"Ni": [2.36, 2.36, 2.37, 2.41, 2.44, 2.5], "Si": [2.64, 2.72]}, "bader_charge_e": 0.42, "largest_move_of_a_film_atom_Å": 0.16, "it_and_its_neighbours_Å": "Ga 0.00 0.00 -1.62; Ni 0.17 -1.66 0.04; Ni 1.47 0.84 0.02; Ni -0.07 2.36 -1.62; Ni 0.19 -1.61 -3.41; Ni 1.46 0.83 -3.40; Ni -2.35 0.85 -1.61; Si -1.95 -0.76 -0.01; Si -2.03 -0.71 -3.28"}}, {"site_under_the_outermost_atoms_Å": 3.3, "the_guest_lies": "in the site", "formation_energy_eV": {"rev-vdW-DF2": -1.24, "RPBE": -0.89, "BEEF-vdW": -1.1, "r²SCAN+rVV10": -1.32, "range": "0.43 eV, 38% of their mean size", "signs": "agree"}, "energy_over_that_at_5.0_Å_eV": {"rev-vdW-DF2": -0.04, "RPBE": -0.05, "BEEF-vdW": -0.04, "r²SCAN+rVV10": -0.04, "range": "0.01 eV, of values near zero", "signs": "agree"}, "in_rev-vdW-DF2": {"move_off_the_site_Å": 0.07, "height_over_the_clean_face's_outermost_atoms_Å": -3.27, "nearest_neighbours_Å": {"Ni": [2.36, 2.39, 2.41, 2.44, 2.45, 2.49], "Si": [2.71, 2.71]}, "bader_charge_e": 0.4, "largest_move_of_a_film_atom_Å": 0.14, "it_and_its_neighbours_Å": "Ga 0.00 0.00 -3.27; Ni -2.35 -0.17 -3.33; Ni 1.63 -0.07 -1.52; Ni 1.62 -0.08 -5.05; Ni -0.69 -1.58 -1.55; Ni -0.69 -1.56 -5.03; Ni -1.05 2.25 -3.33; Si 0.56 2.08 -1.63; Si 0.56 2.04 -4.97"}}, {"site_under_the_outermost_atoms_Å": 5.0, "the_guest_lies": "in the site", "formation_energy_eV": {"rev-vdW-DF2": -1.2, "RPBE": -0.85, "BEEF-vdW": -1.05, "r²SCAN+rVV10": -1.28, "range": "0.43 eV, 39% of their mean size", "signs": "agree"}, "in_rev-vdW-DF2": {"move_off_the_site_Å": 0.05, "height_over_the_clean_face's_outermost_atoms_Å": -4.96, "nearest_neighbours_Å": {"Ni": [2.36, 2.38, 2.39, 2.43, 2.43, 2.46], "Si": [2.7, 2.71]}, "bader_charge_e": 0.4, "largest_move_of_a_film_atom_Å": 0.12, "it_and_its_neighbours_Å": "Ga 0.00 0.00 -4.96; Ni 0.00 2.36 -4.97; Ni 0.24 -1.62 -6.69; Ni 0.24 -1.63 -3.23; Ni 1.51 0.81 -6.67; Ni 1.52 0.81 -3.25; Ni -2.30 0.86 -4.97; Si -1.98 -0.73 -3.28; Si -1.98 -0.73 -6.66"}}], "run_times": ["rev-vdW-DF2 single points on a crystal at several volumes in VASP, 2 runs (2 to 8 atoms): 395 to 1,259 s each on 16 vCPUs (AMD EPYC).", "RPBE single points on a crystal at several volumes in VASP, 2 runs (2 to 8 atoms): 23 to 200 s each on 16 vCPUs (AMD EPYC).", "BEEF-vdW single points on a crystal at several volumes in VASP, 2 runs (2 to 8 atoms): 395 to 592 s each on 16 vCPUs (AMD EPYC).", "r²SCAN+rVV10 single points on a crystal at several volumes in VASP, 2 runs (2 to 8 atoms): 367 to 719 s each on 16 vCPUs (AMD EPYC).", "a search with the learned potential PET-MAD, 5 runs (56 atoms): 50 to 61 s each on 16 vCPUs (AMD EPYC).", "rev-vdW-DF2 relaxation of a slab in VASP, with the learned potential PET-MAD choosing the steps, 6 runs (56 atoms): 307 to 562 s each on 16 vCPUs (AMD EPYC, Intel Xeon).", "rev-vdW-DF2 single point on a slab in VASP, with Bader's charges by critic2, 5 runs (56 atoms): 393 to 478 s each on 16 vCPUs (AMD EPYC, Intel Xeon).", "RPBE, BEEF-vdW and r²SCAN+rVV10 single points on a slab in VASP, 5 runs (56 atoms): 1,871 to 3,459 s each on 16 vCPUs (AMD EPYC, Intel Xeon).", "rev-vdW-DF2 test for spin in VASP, 5 runs (56 atoms): 1,442 to 5,328 s each on 16 vCPUs (AMD EPYC, Intel Xeon).", "rev-vdW-DF2 relaxation of a molecule, and its single points in four functionals, in VASP, 2 runs (2 to 4 atoms): 132 to 321 s each on 16 vCPUs (AMD EPYC)."]}